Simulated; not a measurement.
{"formula": "ZrV6Ga6", "space_group": "Immm", "property": "magnetic ordering temperature, exchange couplings and magnons", "method": {"name": "r²SCAN linear response, with a classical Monte Carlo", "program": "The DFT code and UppASD 6.0.2"}, "notes": ["The spins are turned slightly, with all the electrons free to relax, and the energy is mapped on E = −Σ J e·e over pairs of unit vectors, so a positive J favours parallel spins.", "The model leaves out anisotropy, which can hold a collinear order against a small gain.", "The Curie–Weiss temperature is much rougher than an ordering temperature, and can have the wrong sign where couplings compete.", "A coupling's neighbours are the number of such pairs that an atom of its first site has, on average.", "An element's sites are numbered as they come in the structure.", "The remaining notes are on the crystal's structure and ground state.", "A non-collinear magnetic order, of which none was calculated, may be lower."], "caution": "Some of these results are doubtful; see the notes after them.", "values": {"curie_temperature_K": null, "mean_field_temperature_K": null, "curie_weiss_temperature_K": -263, "model_keeps_the_order": false, "magnon_bandwidth_meV": null, "mean_spins_with_what_they_induce_μB": {"V1": 1.35, "V2": 0.89}, "chief_couplings": [{"pair": "V1–V2", "distance_Å": 2.56, "neighbours": 4, "spins": "opposed", "J_meV": -44.2}, {"pair": "V1–V2", "distance_Å": 4.46, "neighbours": 4, "spins": "opposed", "J_meV": 2.7}, {"pair": "V2–V2", "distance_Å": 2.58, "neighbours": 2, "spins": "parallel", "J_meV": -31.7}, {"pair": "V2–V2", "distance_Å": 5.12, "neighbours": 2, "spins": "parallel", "J_meV": 5.9}, {"pair": "V2–V2", "distance_Å": 5.12, "neighbours": 2, "spins": "parallel", "J_meV": -0.9}, {"pair": "V2–V2", "distance_Å": 5.17, "neighbours": 2, "spins": "parallel", "J_meV": 8.2}, {"pair": "V2–V2", "distance_Å": 8.93, "neighbours": 2, "spins": "parallel", "J_meV": 1.9}, {"pair": "V2–V2", "distance_Å": 8.93, "neighbours": 6, "spins": "parallel", "J_meV": 1.0}, {"pair": "V1–V1", "distance_Å": 4.31, "neighbours": 1, "spins": "parallel", "J_meV": 18.2}, {"pair": "V1–V1", "distance_Å": 5.12, "neighbours": 4, "spins": "parallel", "J_meV": 23.3}]}, "structure": {"cell": {"a": 5.168, "b": 8.834, "c": 8.884}, "sites": [["Zr", "2a", 0, 0, 0], ["V", "4j", 0.5, 0, 0.2428], ["V", "8k", 0.25, 0.25, 0.25], ["Ga", "4g", 0, 0.3377, 0], ["Ga", "4h", 0, 0.3271, 0.5], ["Ga", "4i", 0, 0, 0.3148]], "relaxed_in": "r²SCAN", "starting_structure": "a calculated one from the Alexandria database"}, "ground_state": {"method": "r²SCAN", "program": "dft", "energy_above_hull_meV_per_atom": 96, "magnetic_order": "ferrimagnetic", "kind_of_order_is_decided_in_this_method": false}, "notes_on_the_results": {"notes": ["In this calculation it is a metal.", "All of one atom's couplings add up to: V1 +260, V2 +54.4 meV. In such a sum each counts as positive where it favours this order. The model fades them out between 12 and 24 Å, and each sum is of the faded ones, though the chief couplings are given whole. In the model, parallel spins lie 105 meV per spin above this order, with the structure held.", "Cooled in UppASD, the model ends in a spiral or canted state, 2.7 meV per spin below this order. That gain is 4.3% of the cooled state's energy. In that state the V1–V2 pairs at 2.56 Å that are opposed in this order have a mean cosine of −0.76, and the V2–V2 pairs at 2.58 Å that are parallel in this order have a mean cosine of +0.20.", "In a classical Monte Carlo (UppASD) the cooled state orders at 300 K, against 646 K in mean field. Since that state isn't the collinear order that was calculated, neither of its temperatures is given as a value. Couplings from small turns may not hold so far from the calculated order, so they suggest only that turning some spins would lower it. In one direction its order has next to no stiffness, since its layers or chains are hardly coupled or since couplings cancel, and a lone layer or chain of such spins never quite orders. So the Monte Carlo's figure is only an estimate: the temperature at which the order spreads across the finite sample that was simulated, or across one of its layers. Whether and where the real crystal orders would depend on its anisotropy and on quantum fluctuations, which are left out. In a ferrimagnet the Curie–Weiss temperature describes only the susceptibility far above the transition, and says little about the transition itself.", "The response is on a k-mesh of 600 points, with a smearing of 0.1 eV.", "A metal's distant couplings converge slowly. In our test on 142 metals of up to 16 atoms, by the force theorem, a k-mesh 1.5 times as fine, with the couplings faded out by 36 Å, changed the mean-field temperature by a median 1%. It changed those stiffnesses and magnon speeds that we would give as values by a median 3%, and one in ten by over 14%, and it reversed the order's stability against small turns in 9 of the metals.", "The remaining notes are on the crystal's structure and ground state.", "The magnetic order is undecided, since the lowest states are too close to rank with confidence. Only some starts reach its moments, and DFT often gives such a metal moments that the real one lacks, so this one's may not be real."]}, "run_times": {"this_property": ["r²SCAN single point (13 atoms, 81 k-points, spin-polarised, light settings): 16 s on 4 vCPUs (Intel Xeon).", "r²SCAN single point with exchange couplings (13 atoms, 600 k-points, spin-polarised): 21 min on 16 vCPUs (Intel Xeon).", "UppASD, classical Heisenberg Monte Carlo temperature scan with the model's ground state (6 spins and 5,164 couplings per cell, supercells of some thousands of spins): 7.8 min on 4 vCPUs (AMD EPYC).", "Together these used 6.0 vCPU-hours."]}}